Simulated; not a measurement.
{"material": "amorphous In₅₅Zn₂₄Sn₂₁ oxide", "nominal_atomic_percent": {"In": 22.13, "O": 59.76, "Sn": 8.45, "Zn": 9.66}, "how_its_cells_were_made": "The learned potential PET-MAD-S 1.6 cooled 6 melts of about 99 atoms (starting temperature 3300 to 4200 K) at 73 to 93 K/ps, with its pressure corrected to DFT's, to 45% of their starting temperature, and then to 300 K in a few ps. VASP, in r²SCAN+rVV10 without spin, then relaxed each glass's atoms and volume at 0 K. Springs kept the hot anions from pairing. So fast a quench leaves more disorder than a real glass has, and the composition may really crystallise or unmix.", "cell": "Number 4 of 6. One cell's values scatter about the glass's.", "atoms_in_the_cell": {"In": 22, "O": 60, "Sn": 9, "Zn": 9}, "structure": {"method": "A learned potential's quench, last relaxed in r²SCAN+rVV10 by our DFT code.", "cubic_cell_side_angstrom": 10.896, "positions_angstrom": {"In": [[3.73, 4.98, 9.78], [2.09, 2.47, 7.73], [8.04, 8.54, 6.1], [3.84, 6.02, 4.49], [9.67, 5.05, 2.33], [6.68, 6.09, 7.85], [7.62, 0.59, 7.03], [4.99, 3.77, 1.62], [9.64, 3.87, 6.69], [10.81, 0.85, 5.77], [1.88, 7.45, 10.53], [2.09, 1.58, 0.17], [7.83, 3.73, 9.5], [1.9, 5.0, 2.15], [1.51, 6.09, 7.38], [5.43, 9.04, 4.55], [8.02, 1.63, 0.91], [0.38, 4.01, 10.15], [5.04, 1.57, 9.89], [10.48, 8.9, 7.88], [4.79, 7.36, 1.64], [2.92, 10.85, 3.18]], "O": [[6.36, 9.92, 6.41], [6.56, 3.86, 2.98], [9.38, 1.74, 7.2], [2.01, 4.39, 8.57], [3.95, 7.88, 5.57], [0.37, 0.6, 1.3], [8.54, 4.15, 4.77], [10.55, 5.7, 6.37], [9.14, 2.36, 10.23], [10.01, 5.36, 0.32], [7.49, 4.0, 7.42], [7.53, 5.76, 9.75], [6.74, 1.94, 5.52], [6.45, 2.73, 0.05], [8.53, 10.61, 0.42], [3.79, 3.07, 10.85], [0.34, 6.37, 2.95], [7.12, 6.71, 5.93], [6.58, 8.5, 0.94], [9.82, 4.59, 8.73], [3.74, 8.54, 10.89], [8.83, 7.6, 7.92], [6.31, 8.03, 8.8], [4.89, 5.58, 0.58], [7.25, 0.92, 2.74], [0.23, 10.13, 9.51], [7.48, 9.0, 4.08], [8.37, 10.43, 8.69], [1.12, 8.71, 1.02], [3.75, 2.44, 6.37], [1.07, 3.16, 1.15], [9.62, 1.21, 4.08], [1.48, 0.01, 6.8], [2.26, 5.2, 5.52], [5.14, 4.62, 8.26], [0.75, 2.04, 9.37], [9.65, 9.16, 2.46], [0.39, 7.11, 9.09], [3.13, 1.1, 9.18], [5.59, 6.81, 3.54], [3.57, 9.77, 7.77], [9.58, 9.96, 6.22], [1.21, 8.1, 6.78], [5.85, 1.59, 7.94], [4.48, 9.35, 2.7], [9.13, 2.94, 2.19], [0.35, 3.94, 3.51], [2.94, 6.84, 2.64], [3.57, 0.67, 1.33], [1.61, 9.47, 4.09], [3.26, 6.95, 8.8], [3.92, 10.62, 5.09], [0.73, 2.8, 6.18], [8.2, 6.3, 2.92], [1.65, 1.51, 3.86], [5.62, 10.4, 10.08], [1.97, 5.46, 0.11], [5.41, 4.75, 5.38], [3.48, 4.04, 3.17], [9.15, 8.22, 10.62]], "Sn": [[4.47, 8.58, 9.04], [9.41, 6.47, 9.6], [7.45, 9.3, 10.12], [5.61, 3.29, 6.72], [10.36, 9.73, 0.68], [2.52, 9.28, 5.89], [6.97, 5.5, 4.28], [7.79, 2.48, 3.88], [0.11, 2.1, 2.68]], "Zn": [[9.91, 1.0, 9.08], [1.94, 10.57, 8.69], [7.99, 8.09, 2.28], [4.65, 0.44, 6.73], [0.42, 5.59, 4.7], [2.36, 3.19, 4.82], [4.86, 10.09, 0.98], [8.59, 10.47, 3.39], [1.25, 8.05, 2.87]]}}, "density": {"method": "The volume that VASP's r²SCAN+rVV10 gave after the learned potential's quench.", "known_error": "It was 4% from the measured density (root mean square) in 45 oxide glasses and dense films.", "g_per_cm3": 6.6}, "thermal_conductivity": {"method": "Calculated by the harmonic theory of Allen and Feldman, in r²SCAN+rVV10 without spin, by our plane-wave PAW DFT code. That relaxed the cell's atoms again at its volume, to 0.003 eV/Å, and found its force constants by perturbation theory, at 500 eV and Γ. They were interpolated to 4×4×4 wavevectors, with the long-ranged forces of the Born charges. A mode's diffusivity sums its couplings to the others by the heat flux, and we gave that sum's delta function a Gaussian's standard deviation of 1 meV, which is four spacings of the lower half of the modes. The modes have Bose–Einstein statistics, and the structure is frozen at every temperature. Anharmonicity, the long free paths of sound waves, any electrons' heat and a film's interfaces are left out.", "known_error": "It usually reads low, and it failed its check on films. For about 55 bulk oxide glasses at room temperature, it gave a median 0.8 of the measured value, and 0.65 to 1.1 for eight in ten. About a quarter of those were measured as diffusivities, which we multiplied by our own heat capacities. For 19 oxide and nitride films the median was 0.8 too, but that range was 0.5 to 1.6, and it predicted the changes between one laboratory's films no better than assuming none. In–Zn and In–Ga–Zn oxides read 0.45 to 0.75, and no oxide of Hf or Zr could be checked. Other temperatures are nearly unchecked, and the cold values can be much lower still, as Si₃N₄'s was at 100 K.", "at_300_k_w_per_m_k": 0.783, "along_x_y_and_z_at_300_k_w_per_m_k": [0.77, 0.81, 0.77], "by_temperature_w_per_m_k": {"100 K": 0.442, "150 K": 0.581, "200 K": 0.675, "250 K": 0.739, "300 K": 0.783, "400 K": 0.836, "500 K": 0.865, "600 K": 0.882}}, "dielectric_response": {"method": "Perturbation theory in r²SCAN+rVV10 by our DFT code, on a shifted 2×2×2 mesh, with the ions' part from the harmonic modes at Γ. One soft mode can dominate that part in a cell.", "known_error": "These weren't themselves checked against measurements. In 356 oxide cells both constants were a median 2% above those of a method in VASP, whose static constant erred by about 25% against measured oxides. That one was 1.6 to 1.8 times too high for five of nine films with much La or Zr, and only 0.4 to 0.6 of the four highest measured constants, those of Nb₂O₅, SrTa₂O₆, LaLuO₃ and a bismuth borate.", "electronic_dielectric_constant": 4.38, "static_dielectric_constant": 14.7, "mean_born_charges_e": {"In": 3.24, "O": -2.12, "Sn": 4.03, "Zn": 2.19}}, "run_times": ["r²SCAN+rVV10 relaxation, perturbation theory with a field and Allen–Feldman sums in our DFT code (100 atoms): 734 s on 16 vCPUs (AMD EPYC)."]}